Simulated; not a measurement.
{"formula": "Sc3NbCo8", "space_group": "R3m", "property": "orbital make-up of the electronic states", "method": {"name": "r²SCAN, with Löwdin's projections of the states", "program": "our DFT code", "known_error": "In our tests on 61 crystals, our DFT code and VASP agreed within 0.05 eV on a centre and 1 point on a share nine times in ten, but another choice of orbitals often changes a share by 10 to 60% of itself, and typically moves a centre by 0.1 eV, or by 0.3 for an early metal's d and 0.7 for a metal's p."}, "notes": ["Our DFT code projects the states on free atoms' orbitals, made orthogonal by Löwdin's method, and our own script averages over energy, so counts and shares are approximate.", "A shell's centre is the mean energy of the middle 80% of its filled states, over all its element's atoms, and its marks are the means around their 10% and 90% points. Its count includes its share of the bonds, so a formally empty shell has one too.", "Energies are from the Fermi level, and states are counted down to −12 eV, or −17 for Sc 3d and Nb 4d. A shell may have gaps between its marks, so its centre is a mean and needn't be a level. Weight in a distant band can pull a mark far out, and the centre too.", "Densities of states are of both spins, and are converged to about 5%, except beside narrow peaks and in dips. Those at the Fermi level are averaged over about 0.1 eV, so beside a steep edge they take in its tail.", "The rest of the states lies in shells that aren't named, such as most elements' outer s, or in no orbital, as between the atoms. Most metals' empty p shells aren't projected on, so their neighbours' counts and shares take in part of that weight.", "The d shell of Sc is wide enough to take in part of the neighbours' states, so its weight in the filled states and at the Fermi level can be too high.", "The remaining notes are on the crystal's structure and ground state.", "r²SCAN puts the magnetic metals Cr, Fe and Co too low in energy beside many of their compounds, so one that has been made can seem unstable, most of all where that element is among its competing phases.", "r²SCAN can give a metal moments that are too large, or that the real one lacks, and can choose the wrong order."], "structure": {"cell": {"a": 4.844, "c": 23.751}, "sites": [["Sc", "3a", 0, 0, 0], ["Sc", "3a", 0, 0, 0.1253], ["Sc", "3a", 0, 0, 0.4995], ["Nb", "3a", 0, 0, 0.6236], ["Co", "3a", 0, 0, 0.3126], ["Co", "3a", 0, 0, 0.812], ["Co", "9b", 0.1655, 0.8345, 0.8969], ["Co", "9b", 0.1675, 0.8325, 0.3943]], "relaxed_in": "r²SCAN", "starting_structure": "a calculated one from the Alexandria database"}, "values": {"filled_shells": {"Sc 3d": {"electrons_per_atom": 2.0, "centre_eV": -2.28, "lower_mark_eV": -4.5, "upper_mark_eV": -0.5}, "Nb 4d": {"electrons_per_atom": 4.4, "centre_eV": -2.62, "lower_mark_eV": -4.7, "upper_mark_eV": -0.5}, "Co 3d": {"electrons_per_atom": 7.8, "centre_eV": -2.5, "lower_mark_eV": -4.1, "upper_mark_eV": -0.8}}, "states_at_the_fermi_level_per_eV_per_atom": 0.93, "mean_states_per_eV_per_atom_in_ranges_from_the_fermi_level": {"−1.5 to 0 eV": 0.96, "−0.3 to 0 eV": 1.14, "0 to 0.3 eV": 0.69, "0 to 1.5 eV": 1.13}, "shares_at_the_fermi_level_percent": {"Co 3d": 64, "Sc 3d": 12, "Nb 4d": 10, "the rest": 14}, "states_at_the_fermi_level_per_eV_per_atom_of_its_element": {"Sc 3d": 0.45, "Nb 4d": 1.08, "Co 3d": 0.9}}, "ground_state": {"method": "r²SCAN", "program": "our DFT code", "energy_above_hull_meV_per_atom": 30, "magnetic_order": "ferrimagnetic"}, "notes_on_the_results": {"notes": ["Within 1.5 eV of the Fermi level the density of states, per eV and atom and averaged over about 0.1 eV, is highest (1.61) at +0.90 eV. Within 1.5 eV of the Fermi level it is lowest (0.55) at −0.60 eV."]}, "run_times": {"this_property": ["Our DFT code, r²SCAN single point with density of states (12 atoms, 9×9×9 k-mesh, 16×16×16 k-mesh for the density of states, spin-polarised): 3.1 min on 16 vCPUs (AMD EPYC)."]}}